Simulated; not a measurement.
{"formula": "RbPbSnBr5", "space_group": "C2/c", "property": "Bader charges", "method": {"name": "r²SCAN+rVV10, with Bader's analysis of the density", "program": "our DFT code", "known_error": "In our tests on over 100 crystals, our DFT code's and VASP's mean charges of an element differed by 0.01 e in the median, and by about 0.3 e at most, in perchlorates, where our DFT code's match a calculation with all the electrons."}, "notes": ["A Bader charge is not an oxidation state: in a salt it's usually smaller, and in an alloy it also counts how the atoms share the space.", "Our own script averages the atoms' charges, and gives any maximum of the density on a bond between two like atoms of a non-metal or metalloid to those atoms.", "The values leave out spin–orbit coupling.", "The remaining notes are on the crystal's structure and ground state.", "Without spin–orbit coupling, the gap in r²SCAN+rVV10 of a halide of Tl or Pb is typically about 10% too narrow.", "With spin–orbit coupling a gap in r²SCAN+rVV10 is usually too narrow, so it needn't be nearer the real one than the gap without."], "structure": {"cell": {"a": 10.768, "b": 11.817, "c": 10.433, "beta": 113.21}, "sites": [["Rb", "4e", 0, 0.0932, 0.25], ["Pb", "4c", 0.25, 0.25, 0], ["Sn", "4e", 0, 0.5075, 0.25], ["Br", "4e", 0, 0.8048, 0.25], ["Br", "8f", 0.0199, 0.3415, 0.0739], ["Br", "8f", 0.2068, 0.0129, 0.0861]], "relaxed_in": "r²SCAN+rVV10", "starting_structure": "a calculated one from the Alexandria database"}, "values": {"mean_charges_e": {"Rb": 0.86, "Pb": 1.2, "Sn": 1.17, "Br": -0.65}, "mean_basin_volumes_Å3": {"Rb": 29.0, "Pb": 25.8, "Sn": 25.3, "Br": 40.8}}, "ground_state": {"method": "r²SCAN+rVV10", "program": "our DFT code", "energy_above_hull_meV_per_atom": 81, "magnetic_order": "none"}, "notes_on_the_results": {"notes": ["The basins leave out 7% of the cell, where the density is under 0.001 electrons per bohr³."]}, "run_times": {"this_property": ["Our DFT code, r²SCAN+rVV10 single point with Bader charges (16 atoms, 96 k-points): 22 s on 16 vCPUs (Intel Xeon)."]}}